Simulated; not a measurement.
{"formula": "Mg6PtBi2", "space_group": "P-62m", "property": "Bader charges", "method": {"name": "r²SCAN, with Bader's analysis of the density", "program": "our DFT code", "known_error": "In our tests on over 100 crystals, our DFT code's and VASP's mean charges of an element differed by 0.01 e in the median, and by about 0.3 e at most, in perchlorates, where our DFT code's match a calculation with all the electrons."}, "notes": ["A Bader charge is not an oxidation state: in a salt it's usually smaller, and in an alloy it also counts how the atoms share the space.", "Our own script averages the atoms' charges, and gives any maximum of the density on a bond between two like atoms of a non-metal or metalloid to those atoms.", "Electrons between the atoms, as in an electride, count as an atom's unless the density has a maximum there.", "The values leave out spin–orbit coupling."], "values": {"mean_charges_e": {"Mg": 1.5, "Pt": -4.44, "Bi": -2.28}, "mean_basin_volumes_Å3": {"Mg": 7.8, "Pt": 54.0, "Bi": 53.0}}, "structure": {"cell": {"a": 7.61, "c": 4.12}, "sites": [["Mg", "3f", 0.3592, 0, 0], ["Mg", "3g", 0.7682, 0, 0.5], ["Pt", "1a", 0, 0, 0], ["Bi", "2d", "1/3", "2/3", 0.5]], "relaxed_in": "r²SCAN", "starting_structure": "a calculated one from the Alexandria database"}, "ground_state": {"method": "r²SCAN", "program": "our DFT code", "energy_above_hull_meV_per_atom": 21, "magnetic_order": "none"}, "run_times": {"this_property": ["Our DFT code, r²SCAN single point with Bader charges (9 atoms, 588 k-points): 24 s on 4 vCPUs (AMD EPYC)."]}}